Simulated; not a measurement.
{"formula": "NaBrO2·3H2O", "space_group": "P-1", "property": "Seebeck coefficient against doping and temperature", "of": {"carriers": "holes"}, "method": {"name": "Boltzmann equation at a constant relaxation time, on r²SCAN's bands with spin–orbit coupling and without rVV10", "program": "The DFT code and BoltzTraP2 26.3.1", "known_error": "In our only tests with gaps over 1 eV in r²SCAN, on three oxides and TiCoSb, whose gaps reach 2.2 eV, it fell short of all 14 measured coefficients, typically by a third. Our checks add no k-points between the lines that a note describes, so a value can occasionally be off by several times what they show, above all where many bands cross near an edge, as in a supercell."}, "notes": ["Each mass is that of one parabolic band with as many holes and the same conductivity or Seebeck coefficient.", "The values without an axis are for grains of all orientations side by side. In so low a symmetry the axes are the conductivity's principal ones, which are found anew at each doping and temperature.", "While one sign of carrier conducts, the coefficient depends on how the relaxation time changes with energy, and not on its length. The second set of values has scattering in proportion to the density of states, which in doped crystals missed measurements by more, nearly always falling short, and sometimes had the wrong sign.", "The highest power factor is sought among the dopings of 10¹⁷ to 10²¹ per cm³ that give the coefficient the carriers' own sign, and leave the Fermi level within 0.5 eV of the gap.", "Doping only moves the Fermi level in the static crystal's bands, which is crude at 10²¹ per cm³. Phonon drag and polarons are left out, and whether the crystal can be so doped or so heated isn't calculated.", "The remaining notes are on the crystal's structure and ground state.", "The gap in r²SCAN+rVV10 is typically 20 to 30% too narrow, by our tests."], "caution": "Some of these results are doubtful; see the notes after them.", "structure": {"cell": {"a": 5.262, "b": 6.392, "c": 8.77, "alpha": 72.18, "beta": 86.57, "gamma": 69.93}, "sites": [["Na", "2i", 0.2313, 0.0455, 0.0993], ["H", "2i", 0.0929, 0.9233, 0.6491], ["H", "2i", 0.1197, 0.8264, 0.4326], ["H", "2i", 0.2009, 0.1712, 0.7613], ["H", "2i", 0.2412, 0.5947, 0.0635], ["H", "2i", 0.3036, 0.3721, 0.7611], ["H", "2i", 0.3646, 0.7283, 0.9167], ["Br", "2i", 0.3728, 0.3376, 0.3804], ["O", "2i", 0.0097, 0.9259, 0.3336], ["O", "2i", 0.2181, 0.7523, 0.99], ["O", "2i", 0.3005, 0.6521, 0.6168], ["O", "2i", 0.3184, 0.2116, 0.8216], ["O", "2i", 0.3235, 0.3185, 0.1934]], "relaxed_in": "r²SCAN+rVV10", "starting_structure": "a calculated one from the Materials Project"}, "values": {"net_doping_per_cm3": [1e+18, 1e+19, 1e+20, 1e+21], "seebeck_coefficient_microvolt_per_K": {"300 K": [684, 486, 289, 105], "600 K": [744, 546, 347, 148], "900 K": [777, 578, 380, 181]}, "seebeck_coefficient_with_scattering_by_density_of_states_microvolt_per_K": {"300 K": [628, 430, 234, 55], "600 K": [707, 508, 310, 116], "900 K": [753, 555, 356, 162]}, "seebeck_coefficient_by_axis_microvolt_per_K": {"best conducting": {"300 K": [686, 488, 292, 105], "600 K": [745, 547, 348, 149], "900 K": [779, 581, 382, 184]}, "second": {"300 K": [677, 479, 283, 101], "600 K": [739, 541, 342, 143], "900 K": [767, 569, 370, 169]}, "third": {"300 K": [690, 492, 295, 110], "600 K": [750, 551, 353, 154], "900 K": [785, 586, 388, 189]}}, "conductivity_over_relaxation_time_1e18_per_ohm_m_s": {"300 K": [0.005, 0.05, 0.49, 3.8], "600 K": [0.0029, 0.029, 0.28, 2.3], "900 K": [0.002, 0.02, 0.19, 1.7]}, "conductivity_over_relaxation_time_by_axis_1e18_per_ohm_m_s": {"best conducting": {"300 K": [0.0088, 0.088, 0.86, 6.8], "600 K": [0.0051, 0.051, 0.5, 4.1], "900 K": [0.0035, 0.035, 0.35, 3.0]}, "second": {"300 K": [0.0045, 0.044, 0.43, 3.2], "600 K": [0.0024, 0.024, 0.24, 1.9], "900 K": [0.0016, 0.016, 0.16, 1.4]}, "third": {"300 K": [0.0018, 0.018, 0.18, 1.5], "600 K": [0.0011, 0.011, 0.11, 0.91], "900 K": [0.00078, 0.0078, 0.077, 0.68]}}, "fermi_level_below_the_valence_band_top_eV": {"300 K": [-0.15, -0.09, -0.03, 0.05], "600 K": [-0.36, -0.24, -0.12, 0.01], "900 K": [-0.59, -0.41, -0.23, -0.04]}, "conductivity_mass_in_electron_masses": {"300 K": [5.6, 5.6, 5.8, 7.4], "600 K": [9.8, 9.8, 10, 12], "900 K": [14, 14, 15, 17]}, "seebeck_mass_in_electron_masses": {"300 K": [4.4, 4.4, 4.3, 3.8], "600 K": [3.5, 3.5, 3.4, 3.0], "900 K": [3.0, 3.0, 3.0, 2.7]}, "highest_power_factor_over_relaxation_time_1e10_W_per_m_K2_s": {"300 K": 5.5, "600 K": 5.7, "900 K": 5.6}, "doping_at_that_power_factor_per_cm3": {"300 K": 4e+20, "600 K": 6e+20, "900 K": 8e+20}, "seebeck_coefficient_at_that_power_factor_microvolt_per_K": {"300 K": 179, "600 K": 195, "900 K": 197}, "gap_of_these_bands_eV": 2.63}, "ground_state": {"method": "r²SCAN+rVV10", "program": "dft", "energy_above_hull_meV_per_atom": 70, "magnetic_order": "none"}, "notes_on_the_results": {"notes": ["The holes are so heavy that they may hop rather than move in bands, which the calculation assumes.", "The bands have a gap of 2.63 eV, against a gap of 2.63 eV without spin–orbit coupling.", "Within 0.3 eV of their top, the valence bands have maxima at the zone-boundary point k = (0, 0.5, 0) (one valley) and at the zone-boundary point k = (0.5, 0, 0) (one valley, 0.23 eV lower). Here k is in the reciprocal axes of the conventional cell. Valleys with a barrier of under 15 meV between them count as one. Where two bands cross, the interpolation can make the crossing look like a valley.", "The sums count the calculated bands' states within 1.2 eV of the band edges, with BoltzTraP2's limit on the Fermi function's argument (fd._FD_XMAX) set to 60. For the second set, our script finds the mean squared velocity at each energy in bins of 0.005 meV, on up to eight randomly shifted k-meshes.", "BoltzTraP2 interpolated the bands from 1,684 k-points that symmetry leaves distinct, and misses further points near the edges by about 1 meV. The crystal's lattice planes lie up to 8.3 Å apart, so each k-point near a band edge was put on a line of 16 across the zone, at right angles to those planes. As a check, the sums were repeated with lines of half as many, and with a Fourier series that is smoother from one line to the next, each time with other random shifts. That changes the given tables of Seebeck coefficients and conductivities by 1% or less, with a coefficient's size taken as at least 86 μV/K and at most 500."]}, "run_times": {"this_property": ["r²SCAN single point, 2 runs (26 atoms): 5 s (48 k-points) and 11 s (160 k-points) on 16 vCPUs (AMD EPYC).", "r²SCAN single point with band energies, 3 runs (26 atoms, 48 k-points): from 8 s (bands at 44 k-points) to 13 s (bands at 155 k-points) on 16 vCPUs (AMD EPYC), summing to 29 s.", "r²SCAN+SOC single point with band energies, 2 runs (26 atoms, 48 k-points): 39 s (bands at 82 k-points) and 93 s (bands at 277 k-points) on 16 vCPUs (Intel Xeon).", "r²SCAN+SOC single point with band energies, 6 runs (26 atoms, 48 k-points): from 55 s (bands at 229 k-points) to 1.8 min (bands at 228 k-points) on 16 vCPUs (Intel Xeon), summing to 8.7 min.", "BoltzTraP2, band interpolation and Boltzmann transport, 3 runs (26 atoms, 6 bands): from 20 s (844 irreducible k-points) to 45 s (1,684 irreducible k-points) on 4 vCPUs (AMD EPYC), summing to 99 s.", "BoltzTraP2, band interpolation and search for valleys (26 atoms, 6 bands, 319 irreducible k-points): 2 s on 4 vCPUs (Intel Xeon).", "Together these used 3.2 vCPU-hours."]}}